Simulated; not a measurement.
{"formula": "Ca2GeTe4", "space_group": "Pnma", "property": "electric field gradients and quadrupole couplings", "method": {"name": "r²SCAN+rVV10", "program": "dft", "known_error": "In our tests on 74 crystals, 83 quadrupole couplings of various elements lay typically 10% from the measured ones, and within 25% four times in five, though small ones can be far off."}, "notes": ["The gradients are for atoms at rest. Vzz is the tensor's principal value of largest size. A coupling is the size of eQVzz/h, for the isotope's tabulated quadrupole moment Q (Stone, IAEA, INDC(NDS)-0833, 2021). A site's number counts its element's sites in the structure's order.", "Spin–orbit coupling is left out, which can move the gradients at and beside Te. In our tests it moved some heavy elements' by next to nothing, and Bi's in Bi₂Se₃ by over half.", "The remaining notes are on the crystal's structure and ground state.", "Without spin–orbit coupling, a narrow gap in r²SCAN+rVV10 of a compound of Sb, Te, Hg or Tl can be too wide as well as too narrow.", "With spin–orbit coupling a gap in r²SCAN+rVV10 is usually too narrow, so it needn't be nearer the real one than the gap without."], "caution": "Some of these results are doubtful; see the notes after them.", "structure": {"cell": {"a": 15.201, "b": 9.173, "c": 7.169}, "sites": [["Ca", "4a", 0, 0, 0], ["Ca", "4c", 0.2287, 0.25, 0.4754], ["Ge", "4c", 0.4093, 0.25, 0.898], ["Te", "4c", 0.0672, 0.25, 0.7409], ["Te", "4c", 0.4087, 0.25, 0.2561], ["Te", "8d", 0.1732, 0.5308, 0.2468]], "relaxed_in": "r²SCAN+rVV10", "starting_structure": "a guess, made by putting other elements into another crystal's structure, and relaxing or resizing it with learned potentials"}, "values": {"sites": {"Ca1": {"Vzz_1e21_V_per_m2": -0.83, "asymmetry": 0.96, "Vzz_axis": "towards a neighbouring Te", "isotope": "43Ca", "quadrupole_coupling_size_MHz": 0.814, "highest_NQR_line_MHz": 0.157}, "Ca2": {"Vzz_1e21_V_per_m2": 0.85, "asymmetry": 0.18, "Vzz_axis": "at 88° to its shortest bond (to Te)", "isotope": "43Ca", "quadrupole_coupling_size_MHz": 0.838, "highest_NQR_line_MHz": 0.179}, "Ge": {"Vzz_1e21_V_per_m2": 0.64, "asymmetry": 0.7, "isotope": "73Ge", "quadrupole_coupling_size_MHz": 3.02, "highest_NQR_line_MHz": 0.483}, "Te1": {"Vzz_1e21_V_per_m2": 55.5, "asymmetry": 0.15}, "Te2": {"Vzz_1e21_V_per_m2": 58.1, "asymmetry": 0.1}, "Te3": {"Vzz_1e21_V_per_m2": 55.1, "asymmetry": 0.08}}}, "ground_state": {"method": "r²SCAN+rVV10", "program": "dft", "energy_above_hull_meV_per_atom": 66, "magnetic_order": "none"}, "notes_on_the_results": {"notes": ["Where the asymmetry is near 1, Vzz's sign and axis say little.", "The remaining notes are on the crystal's structure and ground state.", "The ground state's band edges weren't searched for again with spin–orbit coupling, so its gap with that may be too wide."]}, "run_times": {"this_property": ["r²SCAN+rVV10 single point with electric field gradients (28 atoms, 48 k-points): 30 s on 16 vCPUs (AMD EPYC)."]}}